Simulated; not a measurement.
{"material": "amorphous SiO₂/largely crystalline HfO₂ with an oxide layer of 75% W and 25% Yb", "family": "dipole layers between amorphous silica and largely crystalline hafnia", "design": {"dopant": "W", "codopant": "Yb", "share": 25}, "added_cations_1e14_per_cm2": {"W": 5.44, "Yb": 1.81}, "method": "Learned potentials made this structure. NEP89 quenched the two films, and PET-MAD relaxed them, and then, with every mass set to 25 u, melted the middle of the stack at 5000 K, held it at 3200 K for 4.5 ps, cooled it to 1400 K in 9 ps and then to 100 K, and relaxed it. r²SCAN in VASP at 420 eV (PAW, Γ point, dipole correction) then relaxed it for up to 12 steps, towards 0.12 eV/Å. Atoms tagged 0 stayed where the potentials put them, and those tagged 2 moved as one body. A threshold shift is the vacuum step of a blank, which is the same stack with a layer of HfO₂, less this stack's. The learned potential is poor for open 4f shells, so it melted Lu in place of Yb, and only the DFT relaxation tells the two apart. There Yb is trivalent, with its 4f electrons held in the core, so their levels are left out of the gap. Our DFT code has no PAW file of Eu, Gd or Yb with 4f in the core, so VASP calculated these cells. The undoped ones are our DFT code's.", "check_against_measurements": "This method missed its check: for six elements, differences between mean shifts were 0.32 V off, where 0.25 was allowed and predicting no change gives 0.44. That supports a large change's direction, and not its size. The other quantities are unchecked. No measured shift was compared for W. No measured shift was compared for Yb.", "limits": "There is no silicon channel, gate metal or fixed charge, and the layer was put at the interface by hand. The potentials have no explicit long-range electrostatics. PET-MAD's energies favour large dipoles more than r²SCAN's do, so it probably exaggerates differences between layers. The slab's free faces can set its gap. The melt's height is fixed by an assumed volume for each oxide, which the added thickness mostly repeats.", "note": "This is one small glass. Its step scatters from glass to glass by 0.6 to 1.2 V, depending on the layer, so only the mean of many is a prediction. A state's shares are of its weight inside VASP's PAW spheres, and another division would give other shares.", "zero_of_the_shifts": "The blank only adds HfO₂ to HfO₂, which should shift nothing, yet its vacuum step lies 0.26 ± 0.05 V from that of the stack with no layer, for an unknown cause. So the zero of these shifts is unsure by about that much, and those from the blank were mostly more negative than the measured ones. This layer's mean shift is negative from the blank and positive from the stack with no layer, so the calculation doesn't show which way it moves a threshold.", "threshold_shift_of_all_cells_V": {"mean": -0.183, "standard_error": 0.09, "cells": 126, "mean_from_the_stack_with_no_layer": 0.083}, "r2SCAN": {"vacuum_step_hafnia_less_silica_eV": -1.39, "slab_gap_eV": 2.423, "highest_filled_state_shares": {"O": 0.91, "Si": 0.0, "Hf": 0.09, "Yb": 0.0, "W": 0.0}, "lowest_empty_state_shares": {"O": 0.22, "Si": 0.0, "Hf": 0.09, "Yb": 0.0, "W": 0.69}, "threshold_shift_V": -0.27, "largest_force_left_eV_per_angstrom": 0.348, "dopants": {"W": {"effective_coordination_number": 4.56, "oxygen_bond_angstrom": 1.842, "share_of_its_oxygens_on_Si": 0.19, "share_of_its_oxygens_on_Hf": 0.52}, "Yb": {"effective_coordination_number": 4.19, "oxygen_bond_angstrom": 2.13, "share_of_its_oxygens_on_Si": 0.25, "share_of_its_oxygens_on_Hf": 0.25}}, "Si_O_Si_bridges": 44, "oxygens_on_one_Si": 8, "O_O_bonds": 0}, "structure_from_the_learned_potentials": {"cell_angstrom": [10.5, 10.5, 30.0], "elements": "O O O O O O Si O O O O Si O Si O O O O O O Si Si O O O Si O O Si Si O O Si O O O Si Si O O O Si O Si O Si O O O O O Si Si Si O O Si Si O Si O Si O Si O O O Si O O O Si O Hf Hf O O Hf O Hf Hf O O Hf O O Hf O O O O O Hf Hf Hf O O O O O O Hf O Hf O O O Hf O Hf O Hf Hf Hf O O Hf O O O O O O Hf O O O O O O O O Hf O O O Hf Hf O O Hf Hf O O Yb O O O O O W O W O O O O W O W O O W O O O O O O Yb O O W", "tags": "01110010100100101010101110010100001011001011010001100111001001001101110112221122112222222111111122212222122211122111112121111222112112212122211111111111111111111111111111111", "positions_angstrom": [[5.513, 0.102, 5.396], [9.663, 1.026, 9.855], [10.208, 6.098, 12.322], [4.939, 8.041, 10.613], [1.048, 9.253, 6.16], [4.401, 6.578, 8.284], [4.35, 3.187, 9.5], [0.268, 1.223, 5.355], [7.597, 4.772, 11.165], [9.171, 1.807, 7.341], [7.974, 6.078, 5.227], [6.41, 3.734, 11.679], [6.774, 4.021, 6.205], [9.333, 6.546, 7.968], [8.414, 10.407, 11.674], [2.059, 8.61, 8.473], [7.224, 7.406, 11.71], [5.366, 3.629, 8.287], [9.121, 6.514, 9.636], [2.837, 3.448, 8.846], [5.4, 7.486, 9.151], [8.251, 4.642, 6.005], [5.072, 3.969, 10.769], [8.258, 6.709, 15.628], [6.134, 4.175, 13.222], [6.03, 10.327, 8.41], [4.247, 4.987, 6.242], [6.556, 0.351, 9.808], [10.263, 1.562, 8.494], [1.599, 8.825, 10.025], [8.074, 7.434, 7.414], [4.642, 2.486, 5.988], [9.298, 1.867, 5.721], [9.106, 3.44, 5.283], [0.005, 9.176, 10.183], [2.879, 0.58, 5.895], [6.942, 0.526, 11.36], [1.097, 6.085, 11.526], [4.71, 0.629, 7.869], [7.489, 8.835, 5.3], [0.39, 0.17, 12.245], [4.408, 0.924, 6.279], [1.718, 7.432, 10.864], [2.78, 1.128, 10.998], [7.22, 0.104, 7.356], [6.535, 3.806, 14.757], [5.75, 8.758, 8.173], [9.016, 5.047, 7.395], [2.831, 7.26, 6.339], [1.574, 2.173, 10.671], [2.494, 10.092, 10.525], [1.318, 0.357, 6.275], [1.547, 7.996, 7.066], [1.454, 3.467, 9.703], [0.748, 4.56, 14.893], [1.26, 4.864, 10.479], [7.268, 7.373, 5.98], [4.265, 6.544, 6.662], [4.587, 1.248, 17.279], [5.257, 3.793, 6.674], [1.049, 0.831, 7.812], [5.813, 8.31, 11.993], [5.643, 7.14, 6.02], [7.098, 10.354, 5.745], [4.106, 1.719, 10.245], [6.023, 9.938, 12.137], [0.276, 7.023, 7.348], [9.88, 10.427, 11.014], [6.598, 6.449, 9.404], [0.215, 3.124, 8.765], [8.124, 0.929, 5.083], [7.726, 6.297, 10.539], [2.276, 9.876, 21.272], [0.518, 1.878, 24.486], [0.518, 7.133, 24.485], [5.771, 3.032, 24.908], [0.784, 10.028, 19.228], [3.678, 2.589, 16.071], [9.272, 8.283, 24.909], [9.269, 9.718, 23.381], [2.35, 8.468, 19.355], [9.286, 0.024, 20.896], [2.263, 8.281, 24.911], [7.518, 7.135, 24.49], [7.518, 0.629, 22.9], [4.018, 0.629, 22.898], [2.268, 4.468, 23.388], [5.769, 8.283, 24.917], [9.269, 5.841, 24.858], [5.93, 4.654, 21.225], [3.358, 4.358, 15.002], [2.681, 9.126, 16.178], [5.664, 8.351, 19.379], [0.674, 8.567, 16.226], [7.35, 0.587, 20.488], [1.147, 7.774, 17.983], [7.522, 3.355, 23.093], [4.018, 5.88, 22.903], [0.521, 5.872, 22.905], [6.712, 6.96, 18.123], [0.52, 3.346, 23.096], [4.018, 7.131, 24.489], [5.765, 0.591, 24.855], [2.267, 9.716, 23.38], [8.187, 3.689, 14.819], [0.518, 8.596, 23.086], [2.271, 5.839, 24.859], [5.77, 4.472, 23.384], [0.612, 4.842, 19.103], [3.981, 0.476, 20.822], [2.568, 3.202, 17.548], [5.768, 9.72, 23.385], [9.272, 4.47, 23.387], [9.314, 3.652, 19.113], [2.534, 9.449, 13.601], [9.424, 4.617, 21.156], [0.726, 0.771, 20.786], [5.783, 9.988, 21.214], [2.266, 3.028, 24.916], [6.669, 4.232, 18.328], [4.019, 3.354, 23.099], [7.708, 2.688, 20.167], [2.197, 7.162, 20.841], [3.943, 6.042, 20.718], [3.922, 7.153, 18.964], [9.267, 0.588, 24.853], [4.019, 8.603, 23.1], [0.518, 0.622, 22.901], [5.496, 7.239, 20.957], [6.962, 0.852, 18.388], [7.517, 5.882, 22.905], [0.147, 2.192, 13.924], [9.512, 8.985, 19.084], [9.269, 3.031, 24.913], [5.766, 5.841, 24.858], [5.899, 9.162, 17.319], [7.519, 1.885, 24.482], [0.395, 5.92, 20.819], [7.518, 8.603, 23.098], [2.267, 0.586, 24.852], [4.017, 1.881, 24.484], [2.1, 3.502, 19.413], [4.027, 9.688, 19.296], [9.879, 7.468, 20.202], [9.527, 5.577, 14.237], [0.275, 2.44, 19.842], [9.455, 9.0, 17.132], [8.904, 5.226, 17.744], [0.342, 10.338, 15.051], [4.961, 7.976, 13.328], [1.279, 0.854, 13.794], [6.202, 5.057, 15.815], [6.129, 0.342, 16.861], [3.361, 6.963, 15.078], [2.241, 5.74, 12.745], [5.625, 2.629, 15.341], [9.349, 2.511, 17.532], [7.435, 5.858, 16.965], [2.79, 1.252, 12.613], [3.762, 8.848, 14.694], [5.386, 1.873, 20.276], [2.457, 1.442, 15.101], [2.192, 5.624, 14.542], [7.555, 9.227, 19.568], [7.503, 0.626, 15.711], [4.182, 4.215, 19.501], [0.706, 6.991, 14.985], [4.935, 10.118, 15.118], [2.252, 4.653, 21.214], [9.21, 1.85, 15.627], [2.571, 1.836, 20.49], [6.843, 2.13, 11.702], [5.96, 3.577, 19.824]]}, "structure_after_r2SCAN": {"cell_angstrom": [10.5, 10.5, 30.0], "elements": "O O O O O O Si O O O O Si O Si O O O O O O Si Si O O O Si O O Si Si O O Si O O O Si Si O O O Si O Si O Si O O O O O Si Si Si O O Si Si O Si O Si O Si O O O Si O O O Si O Hf Hf O O Hf O Hf Hf O O Hf O O Hf O O O O O Hf Hf Hf O O O O O O Hf O Hf O O O Hf O Hf O Hf Hf Hf O O Hf O O O O O O Hf O O O O O O O O Hf O O O Hf Hf O O Hf Hf O O Yb O O O O O W O W O O O O W O W O O W O O O O O O Yb O O W", "tags": "01110010100100101010101110010100001011001011010001100111001001001101110112221122112222222111111122212222122211122111112121111222112112212122211111111111111111111111111111111", "positions_angstrom": [[5.513, 0.102, 5.396], [9.749, 0.971, 9.87], [10.438, 6.046, 12.351], [5.016, 7.99, 10.621], [1.048, 9.253, 6.16], [4.401, 6.578, 8.284], [4.364, 3.194, 9.496], [0.268, 1.223, 5.355], [7.682, 4.684, 10.991], [9.171, 1.807, 7.341], [7.974, 6.078, 5.227], [6.517, 3.694, 11.614], [6.774, 4.021, 6.205], [9.333, 6.546, 7.968], [8.514, 10.408, 11.713], [2.059, 8.61, 8.473], [7.356, 7.35, 11.62], [5.366, 3.629, 8.287], [9.173, 6.504, 9.612], [2.837, 3.448, 8.846], [5.432, 7.466, 9.134], [8.251, 4.642, 6.005], [5.117, 3.922, 10.79], [8.632, 6.537, 15.565], [6.433, 4.209, 13.154], [6.03, 10.327, 8.41], [4.247, 4.987, 6.242], [6.609, 0.284, 9.814], [10.263, 1.562, 8.494], [1.651, 8.796, 10.026], [8.074, 7.434, 7.414], [4.642, 2.486, 5.988], [9.298, 1.867, 5.721], [9.106, 3.44, 5.283], [0.054, 9.108, 10.216], [2.879, 0.58, 5.895], [7.025, 0.475, 11.358], [1.304, 6.057, 11.528], [4.71, 0.629, 7.869], [7.489, 8.835, 5.3], [0.55, 0.045, 12.256], [4.408, 0.924, 6.279], [1.867, 7.428, 10.876], [2.867, 1.088, 10.934], [7.22, 0.104, 7.356], [6.851, 3.79, 14.663], [5.75, 8.758, 8.173], [9.016, 5.047, 7.395], [2.831, 7.26, 6.339], [1.656, 2.165, 10.722], [2.558, 10.071, 10.456], [1.318, 0.357, 6.275], [1.547, 7.996, 7.066], [1.478, 3.44, 9.728], [1.168, 4.372, 14.878], [1.34, 4.862, 10.452], [7.268, 7.373, 5.98], [4.265, 6.544, 6.662], [5.101, 1.019, 17.128], [5.257, 3.793, 6.674], [1.049, 0.831, 7.812], [5.968, 8.228, 11.948], [5.643, 7.14, 6.02], [7.098, 10.354, 5.745], [4.166, 1.7, 10.175], [6.136, 9.853, 12.133], [0.276, 7.023, 7.348], [9.981, 10.384, 11.048], [6.627, 6.412, 9.344], [0.218, 3.106, 8.816], [8.124, 0.929, 5.083], [7.777, 6.232, 10.456], [3.001, 9.601, 21.002], [1.254, 1.591, 24.197], [1.255, 6.846, 24.195], [6.507, 2.744, 24.619], [1.509, 9.748, 18.964], [4.174, 2.324, 15.865], [10.008, 7.996, 24.62], [10.005, 9.431, 23.091], [3.064, 8.182, 18.946], [10.036, -0.25, 20.64], [3.0, 7.994, 24.621], [8.254, 6.848, 24.2], [8.254, 0.342, 22.611], [4.754, 0.342, 22.608], [3.005, 4.18, 23.098], [6.505, 7.995, 24.628], [10.005, 5.554, 24.569], [6.712, 4.44, 20.927], [3.776, 4.037, 14.666], [3.157, 8.836, 16.338], [6.386, 8.142, 19.227], [1.113, 8.347, 16.146], [8.075, 0.313, 20.308], [1.528, 7.442, 17.913], [8.258, 3.068, 22.804], [4.755, 5.593, 22.613], [1.258, 5.585, 22.616], [7.399, 6.632, 18.18], [1.256, 3.059, 22.806], [4.754, 6.844, 24.2], [6.502, 0.304, 24.565], [3.004, 9.429, 23.09], [8.509, 3.651, 14.807], [1.254, 8.309, 22.797], [3.007, 5.552, 24.57], [6.506, 4.184, 23.094], [1.299, 4.592, 18.858], [4.68, 0.19, 20.55], [3.209, 3.12, 17.308], [6.504, 9.432, 23.096], [10.008, 4.182, 23.097], [10.042, 3.403, 18.908], [2.866, 9.249, 13.7], [10.167, 4.309, 20.903], [1.472, 0.492, 20.498], [6.478, 9.691, 20.948], [3.003, 2.741, 24.626], [7.244, 3.863, 18.001], [4.755, 3.067, 22.809], [8.426, 2.409, 19.892], [2.876, 6.916, 20.477], [4.617, 5.798, 20.426], [4.634, 6.882, 18.671], [10.004, 0.301, 24.564], [4.756, 8.316, 22.811], [1.254, 0.335, 22.612], [6.121, 6.997, 20.75], [7.448, 0.555, 18.279], [8.254, 5.594, 22.616], [0.518, 2.054, 13.921], [10.236, 8.666, 18.982], [10.005, 2.743, 24.624], [6.503, 5.553, 24.568], [6.529, 8.789, 17.129], [8.255, 1.598, 24.193], [1.098, 5.68, 20.556], [8.254, 8.316, 22.809], [3.003, 0.299, 24.562], [4.754, 1.594, 24.194], [2.787, 3.249, 19.194], [4.734, 9.43, 19.027], [10.44, 7.188, 20.199], [9.944, 5.46, 14.277], [1.008, 2.156, 19.55], [9.942, 8.741, 17.051], [9.493, 4.941, 17.553], [0.697, 10.102, 15.015], [5.231, 7.778, 13.318], [1.6, 0.654, 13.773], [6.502, 4.987, 15.753], [6.612, 0.027, 16.754], [3.759, 6.688, 15.115], [2.522, 5.647, 12.646], [6.054, 2.492, 15.122], [9.915, 2.225, 17.363], [7.93, 5.554, 16.898], [3.027, 1.092, 12.54], [4.138, 8.6, 14.729], [6.115, 1.624, 20.261], [2.833, 1.173, 15.064], [2.616, 5.384, 14.448], [8.27, 8.985, 19.398], [7.906, 0.408, 15.565], [4.875, 3.909, 19.311], [1.107, 6.805, 14.904], [5.331, 9.876, 15.097], [2.956, 4.403, 20.949], [9.543, 1.741, 15.477], [3.298, 1.547, 20.176], [6.908, 2.082, 11.671], [6.658, 3.267, 19.604]]}, "run_times": ["melt and quench of 2 cells with the learned potential PET-MAD, 64 runs (173 atoms): 2,274 to 6,916 s each on 4 vCPUs (AMD EPYC, Intel Xeon).", "r²SCAN relaxation in VASP, 128 runs (173 atoms): 1,358 to 14,206 s each on 16 vCPUs (AMD EPYC, Intel Xeon).", "HSE06 single point in VASP, 4 runs (173 atoms): 2,264 to 3,886 s each on 16 vCPUs (AMD EPYC, Intel Xeon)."]}